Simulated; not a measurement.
{"step": "Ir(hfac)(CO)* → Ir(hfac)* + CO*", "abbreviations": {"hfac": "hexafluoroacetylacetonate, C5HO2F6"}, "face": "Ir(211)", "about": "Part of a network of reactions for the thermal atomic layer deposition of Ir on itself. The slab was cut from the crystal at rev-vdW-DF2's lattice (a = 3.859 Å), and is 8.5 Å thick, with its lowest 50% of atoms held. It has (111) terraces three atoms wide, between (100) steps. In rev-vdW-DF2's tests of this slab with Cl, CO and an adatom, a finer k-mesh than the energies' moved an energy of adsorption by up to 0.008 eV (0.4%), a wider cell (where the site was the same) by 0.009 eV (0.5%), and more held layers by 0.02 eV (1.2%), where the percentages are of those energies' mean size.", "method": "Plane-wave PAW DFT in our DFT code. rev-vdW-DF2 made the structures and vibrations, from starts that learned potentials proposed, and r²SCAN+rVV10, optB88-vdW and RPBE are single points on those structures. optB88-vdW is close kin to rev-vdW-DF2, so their agreement shows little, and RPBE has no dispersion, so it binds large fragments too weakly. A star marks what is adsorbed. Each fragment is alone in its cell on a clean face, where a film that grows is crowded and rough. Energies are electronic, with no zero-point energy unless they say so. The slab is Ir120, with its lowest 60 atoms held, in a cell of 1.82 nm² by 25 Å, with a dipole correction. Its k-mesh is 2×2 shifted for structures and 2×2 shifted for energies, which are extrapolated from a Gaussian smearing of 0.2 eV. Each energy had a search for lower electronic states. rev-vdW-DF2's also tested for a magnet, and the other methods have spin only where it found one. Wavenumbers are with the slab held still, so by the reduced mass the stretch of a bond to one of its atoms is too low, by up to about half where that atom is much the lighter. Reactants and products are each at their lowest found, and apart, from runs that aren't among those timed here. Atoms count as bonded within 1.22 times the sum of their covalent radii plus 0.1 Å, and hollows of different stacking aren't told apart.", "search": "The learned potential PET-MAD began 18 scans and 40 guesses with the bonds half made, and refined the lowest, which it also tried at 24 other places. Another learned potential climbed from 32 copies of the lowest tops. DFT tried 3 of the lowest paths, and a lower one may exist. Moves between sites and conformers are taken to be faster than the step. One calculator jumped between all these structures, which is the likely cause of any warning on its trajectory's energy.", "known_errors": ["Against 15 barriers of small molecules on Ru, Rh, Ir and NiAl, derived from measurements (three are those of functionals that match molecular beams, one of them RPBE), the mean absolute error was 0.41 eV (46% of the mean size) in rev-vdW-DF2, 0.50 (55%) in r²SCAN+rVV10, 0.35 (39%) in optB88-vdW and 0.16 (18%) in RPBE. On average rev-vdW-DF2 put the 7 from the gas 0.56 eV (77%) too low, the 5 splittings on the surface 0.29 eV (31%) too low and the 3 recombinations 0.28 eV (22%) too high. In rev-vdW-DF2, 29 differences between them of over 0.2 eV (0.87 on average) were 58% off, and 86% had the right sign. So rev-vdW-DF2 missed our pass mark (0.2 eV and 25%, with differences under 50% off and 85% right in sign). RPBE met it. Trends between faces are barely tested. No measured case had a halogen, a precursor or a large ligand, or was on Mo or a silicide.", "In all 26 whole reactions that were checked against tabulated enthalpies (of metal halides, carbonyls and RuO₄), all four methods put the way from the gaseous precursor to the film too far uphill, by a mean 1.6 to 1.9 eV a molecule (47% to 57% of the mean size). Their spread doesn't show this error, and how it's shared among the steps is unknown.", "A random 162 steps were searched again on PET-MAD alone, about three times as hard and from another seed. In rev-vdW-DF2 its top was over 0.1 eV lower (about 14% of a typical barrier) in 24, and that much higher in 11. Only 10 of the lower ones were converged saddles that lead to the products, and those were at most 0.5 eV lower.", "As a test of the program alone, VASP made r²SCAN+rVV10 single points on the same structures for 1099 steps of smaller fragments without spin. Its barriers differed from our DFT code's by a mean 0.004 eV (0.6% of their mean size), and by at most 0.03."], "outcome": "The top is a saddle that was converged on DFT's forces, with a negative curvature along its mode. DFT relaxations from its two sides gave the structures before and after it. Those could stop at 0.05 eV/Å, so either may be a shelf and no true minimum.", "top_above_the_reactants_eV": {"rev-vdW-DF2": 0.23, "r²SCAN+rVV10": 0.27, "optB88-vdW": 0.19, "RPBE": -0.01, "range": "0.28 eV, 160% of their mean size (0.08 eV without RPBE)"}, "reaction_energy_eV": {"rev-vdW-DF2": -0.4, "r²SCAN+rVV10": -0.5, "optB88-vdW": -0.36, "RPBE": -0.75, "range": "0.39 eV, 78% of their mean size (0.14 eV without RPBE)", "signs": "agree"}, "rates": {"about": "By transition-state theory, at kT/h over the highest in free energy of the top and the two sides, with no tunnelling, diffusion or count of equivalent paths. Where two fragments meet, a constant is per site, and is to be multiplied by both coverages. The adsorbate's atoms vibrate harmonically on a rigid slab, with imaginary modes and those under 50 cm⁻¹ raised to that, which understates the entropy of what is loosely bound.", "°C": [200, 300, 400], "forward": {"rev-vdW-DF2_zero_point_change_to_the_top_eV": -0.02, "rev-vdW-DF2_prefactor_over_the_top_at_300_°C_per_s": "2.4e+13", "log10_rate_constant_per_s": {"rev-vdW-DF2": [11.1, 11.5, 11.9], "r²SCAN+rVV10": [10.7, 11.2, 11.6], "optB88-vdW": [11.5, 11.9, 12.2], "RPBE": [13.0, 13.1, 13.1], "range": [2.3, 1.9, 1.5], "range_without_RPBE": [0.8, 0.7, 0.6]}}, "backward": {"rev-vdW-DF2_zero_point_change_to_the_top_eV": -0.05, "rev-vdW-DF2_prefactor_over_the_top_at_300_°C_per_s": "1.8e+13", "log10_rate_constant_per_s": {"rev-vdW-DF2": [7.0, 8.2, 9.0], "r²SCAN+rVV10": [5.5, 6.9, 7.9], "optB88-vdW": [7.8, 8.8, 9.5], "RPBE": [5.2, 6.6, 7.6], "range": [2.6, 2.2, 1.9], "range_without_RPBE": [2.3, 1.9, 1.6]}}}, "in_rev-vdW-DF2": {"apart": {"Ir(hfac)(CO)*": "Ir to 5 Ir; O to 1 Ir; C to 1 Ir (×3)", "Ir(hfac)*": "Ir to 5 Ir; C to 1 Ir (×3); O to 1 Ir", "CO*": "C to 1 Ir"}, "along_the_path": {"before": {"eV_against_the_top_on_the_structures_mesh": -0.08, "parting_Ir1–C2_Å": 2.02, "bonded": "Ir to 5 Ir; C to 1 Ir (×3); O to 1 Ir"}, "top": {"eV_against_the_top_on_the_structures_mesh": 0.0, "parting_Ir1–C2_Å": 2.34, "bonded": "Ir to 5 Ir; C to 1 Ir (×3); O to 1 Ir"}, "after": {"eV_against_the_top_on_the_structures_mesh": -0.3, "parting_Ir1–C2_Å": 3.36, "bonded": "Ir to 5 Ir; C to 1 Ir (×3); O to 1 Ir"}}, "at_the_top": {"bonds_to_the_slab_Å": {"Ir1–Ir(s)": [2.6, 2.61, 2.69, 2.71, 2.72], "C2–Ir(s)": [1.92], "O4–Ir(s)": [1.99], "C5–Ir(s)": [2.19], "C6–Ir(s)": [2.23]}, "own_bonds_Å": {"Ir1–C2": 2.34, "C2–O3": 1.17, "O4–C5": 1.35, "C5–C6": 1.46, "C6–C8": 1.44, "Ir1–O9": 2.12, "C8–O9": 1.27, "C8–C10": 1.55, "C10–F11": 1.35, "C10–F12": 1.35, "C10–F13": 1.35, "C5–C14": 1.54, "C14–F15": 1.36, "C14–F16": 1.35, "C14–F17": 1.35}, "bader_charge_e": -0.81, "bader_charges_e": {"Ir1": 0.27, "C2": 0.84, "O3": -1.06, "O4": -0.94, "C5": 0.55, "C6": -0.09, "C8": 0.84, "O9": -1.07, "C10": 1.76, "F11": -0.64, "F12": -0.61, "F13": -0.64, "C14": 1.77, "F15": -0.61, "F16": -0.64, "F17": -0.64}, "work_function_eV": {"clean": 5.53, "with_it": 5.78}, "d_band_centre_of_the_bonded_atoms_when_clean_eV": -2.05, "largest_move_of_a_slab_atom_Å": 0.16, "wavenumbers_cm-1": "227i 29 36 38 47 50 59 63 86 91 96 128 133 165 194 209 222 237 267 295 319 364 381 396 422 424 464 488 519 542 566 621 661 676 712 774 822 884 987 1058 1071 1078 1117 1122 1167 1205 1237 1408 1431 1879 3071", "structure_Å": "Ir1 0.00 0.00 0.82; C2 -1.82 0.94 1.95; O3 -1.77 1.14 3.10; O4 4.09 1.81 2.01; C5 4.67 0.60 2.04; C6 3.94 -0.65 2.27; H7 4.55 -1.45 2.70; C8 2.53 -0.87 2.43; O9 1.58 -0.06 2.23; C10 2.12 -2.25 3.00; F11 3.08 -3.19 2.88; F12 1.86 -2.10 4.32; F13 1.00 -2.71 2.41; C14 6.07 0.67 2.69; F15 5.93 0.93 4.01; F16 6.82 1.65 2.15; F17 6.75 -0.50 2.58; Ir(s) -0.23 1.39 -1.38; Ir(s) 0.34 -1.34 -1.39; Ir(s) 2.17 0.47 -0.73; Ir(s) -2.46 0.95 0.14; Ir(s) -1.88 -1.75 0.03; Ir(s) 4.03 2.25 0.07; Ir(s) 4.57 -0.47 0.13"}}, "notes": ["Whatever has over nine atoms other than H is in a wider cell than the rest. Each energy is taken against its own cell's clean slab."], "run_times": ["a search for a fragment's poses with the learned potential PET-MAD (137 atoms): 2,316 s on 16 vCPUs (Intel Xeon).", "a search for a step's saddles with the learned potential PET-MAD (137 atoms): 2,274 s on 16 vCPUs (AMD EPYC).", "rev-vdW-DF2 search for a saddle and its ends in our DFT code, with the learned potential PET-MAD choosing the steps (137 atoms): 3,563 s on 16 vCPUs (Intel Xeon).", "rev-vdW-DF2 relaxation of a slab in our DFT code (120 atoms): 117 s on 16 vCPUs (AMD EPYC).", "rev-vdW-DF2 single point on a slab in our DFT code, with a search for lower electronic states, 3 runs (120 to 137 atoms): 74 to 692 s each on 16 vCPUs (AMD EPYC).", "r²SCAN+rVV10 single point on a slab in our DFT code, with a search for lower electronic states, 2 runs (120 to 137 atoms): 294 to 508 s each on 16 vCPUs (AMD EPYC, Intel Xeon).", "optB88-vdW single point on a slab in our DFT code, with a search for lower electronic states, 2 runs (120 to 137 atoms): 106 to 392 s each on 16 vCPUs (AMD EPYC, Intel Xeon).", "RPBE single point on a slab in our DFT code, with a search for lower electronic states, 2 runs (120 to 137 atoms): 81 to 110 s each on 16 vCPUs (AMD EPYC).", "searches for saddles and their ends with a learned potential, and not DFT (137 atoms): 78 s on one shared H100.", "rev-vdW-DF2 force constants of an adsorbate by finite differences in our DFT code, 3 runs (137 atoms): 1,900 to 2,663 s each on 16 vCPUs (AMD EPYC, Intel Xeon)."]}